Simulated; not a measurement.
{"formula": "MgCuAl", "space_group": "Imma", "property": "plasma frequency and Fermi velocity", "method": {"name": "r²SCAN", "program": "The DFT code and BoltzTraP2 26.3.1", "known_error": "In our tests on 28 metals, its plasma frequencies missed the measured ones by 13% in the median and were mostly too high, most of all in the magnets Fe and FeSn, at 1.7 and 2.6 times the measured."}, "notes": ["BoltzTraP2 interpolated the bands from 865 irreducible k-points. The sums over the Fermi surface are at 300 K, without spin–orbit coupling. The plasma frequency is Drude's, unscreened. All electrons are taken to have one mean free path λ, which isn't calculated. Correlations that make electrons heavier are left out."], "values": {"plasma_frequency_eV": 5.49, "rms_fermi_velocity_1e5_m_per_s": 9.51, "resistivity_times_mean_free_path_1e-16_ohm_m2": 16.3, "lowest_plasma_frequency_eV": 5.41, "highest_plasma_frequency_eV": 5.59, "resistivity_times_mean_free_path_along_best_axis_1e-16_ohm_m2": 15.8, "resistivity_times_mean_free_path_along_worst_axis_1e-16_ohm_m2": 16.8}, "structure": {"cell": {"a": 5.126, "b": 5.21, "c": 6.992}, "sites": [["Mg", "4e", 0, 0.25, 0.6184], ["Cu", "4c", 0.25, 0.25, 0.25], ["Al", "4a", 0, 0, 0]], "relaxed_in": "r²SCAN", "starting_structure": "a calculated one from the Open Quantum Materials Database"}, "ground_state": {"method": "r²SCAN", "program": "dft", "energy_above_hull_meV_per_atom": 9, "magnetic_order": "none"}, "notes_on_the_results": {"notes": ["The plasma frequency is 5.59 eV along b, 5.46 along a and 5.41 along c, with a root mean square of 5.49. On their own k-mesh, these sums have 0.20 states per eV and atom at the Fermi level.", "The resistivity times λ is 15.8 × 10⁻¹⁶ Ω m² along b, 16.2 along a and 16.8 along c, with a harmonic mean of 16.3.", "The remaining notes are on the crystal's structure and ground state.", "The crystal lies 9 meV per atom above another structure of this formula, one from our own calculations in space group Cmcm."]}, "run_times": {"this_property": ["r²SCAN single point with band energies, 3 runs (6 atoms, 8×8×8 k-mesh): from 11 s (bands at 125 k-points) to 15 s (bands at 320 k-points) on 4 vCPUs (AMD EPYC), summing to 41 s.", "r²SCAN single point with band energies, 2 runs (6 atoms, 8×8×8 k-mesh): 6 s (bands at 343 k-points) and 11 s (bands at 865 k-points) on 16 vCPUs (AMD EPYC).", "BoltzTraP2, band interpolation and Boltzmann transport, 3 runs (6 atoms): from 9 s (2 bands, 125 irreducible k-points) to 16 s (4 bands, 865 irreducible k-points) on 4 vCPUs (AMD EPYC), summing to 35 s.", "Together these used 9.6 vCPU-minutes."]}}